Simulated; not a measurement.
{"formula": "Ba6Mg7F26", "space_group": "Immm", "property": "dielectric response", "method": {"name": "r²SCAN perturbation theory, at 0 K", "program": "dft", "known_error": "In our tests against measurements, in r²SCAN, electronic permittivities of main-group and closed-shell compounds were typically 4% too high (65 crystals), and static ones under 20 were 4% off (85, mostly measured at room temperature)."}, "notes": ["The indices and the reflectance, at normal incidence, hold well below the gap and above the vibrations, and the polarisability is by Clausius and Mossotti's relation. A single permittivity is a mean over directions, and the single index and the reflectance follow from the mean electronic permittivity. The principal indices are listed lowest first, and the birefringence is their spread.", "Tensors have x along a and y in the plane of a and b, and a Born tensor is that of the atom at its site's listed position, with a row for each direction of the field. An element's sites are numbered in the structure's order.", "The listed frequencies are harmonic, at Γ and transverse, with each degenerate set given once. Stability away from Γ wasn't calculated.", "The remaining notes are on the crystal's structure and ground state.", "The gap of a halide in r²SCAN is typically 25 to 35% too narrow, by our tests."], "caution": "Some of these results are doubtful; see the notes after them.", "structure": {"cell": {"a": 5.834, "b": 12.132, "c": 15.038}, "sites": [["Ba", "4i", 0, 0, 0.1468], ["Ba", "8l", 0, 0.2395, 0.351], ["Mg", "2b", 0, 0.5, 0.5], ["Mg", "4f", 0.2532, 0.5, 0], ["Mg", "4g", 0, 0.2323, 0], ["Mg", "4j", 0.5, 0, 0.2789], ["F", "4i", 0, 0, 0.4113], ["F", "4j", 0.5, 0, 0.1303], ["F", "4j", 0.5, 0, 0.4108], ["F", "8l", 0, 0.2193, 0.1274], ["F", "8n", 0.2507, 0.1123, 0], ["F", "8n", 0.2562, 0.3367, 0], ["F", "16o", 0.2322, 0.3865, 0.2421]], "relaxed_in": "r²SCAN", "starting_structure": "a calculated one from the Materials Project"}, "values": {"static_permittivity": 10.8, "electronic_permittivity": 2.27, "ionic_permittivity": 8.5, "refractive_index": 1.51, "principal_refractive_indices": [1.501, 1.506, 1.51], "birefringence": 0.009, "reflectance_below_the_gap": 0.041, "electronic_polarisability_Å3_per_formula_unit": 37.7, "static_permittivity_tensor": [[12.3, 0, 0], [0, 10.1, 0], [0, 0, 9.87]], "electronic_permittivity_tensor": [[2.28, 0, 0], [0, 2.27, 0], [0, 0, 2.25]], "born_charges_e": [{"site": "Ba1", "mean": 2.62, "tensor": [[2.57, 0, 0], [0, 2.83, 0], [0, 0, 2.47]]}, {"site": "Ba2", "mean": 2.64, "tensor": [[2.68, 0, 0], [0, 2.57, 0.04], [0, 0.03, 2.65]]}, {"site": "Mg1", "mean": 2.0, "tensor": [[2.09, 0, 0], [0, 1.88, 0], [0, 0, 2.02]]}, {"site": "Mg2", "mean": 2.02, "tensor": [[2.03, 0, 0], [0, 2.11, 0], [0, 0, 1.92]]}, {"site": "Mg3", "mean": 1.99, "tensor": [[2.04, 0, 0], [0, 1.94, 0], [0, 0, 1.99]]}, {"site": "Mg4", "mean": 2.07, "tensor": [[2.1, 0, 0], [0, 2.09, 0], [0, 0, 2.02]]}, {"site": "F1", "mean": -1.08, "tensor": [[-1.0, 0, 0], [0, -1.16, 0], [0, 0, -1.06]]}, {"site": "F2", "mean": -1.17, "tensor": [[-1.25, 0, 0], [0, -1.05, 0], [0, 0, -1.21]]}, {"site": "F3", "mean": -1.05, "tensor": [[-1.05, 0, 0], [0, -0.84, 0], [0, 0, -1.25]]}, {"site": "F4", "mean": -1.16, "tensor": [[-1.22, 0, 0], [0, -1.16, 0.03], [0, 0.03, -1.1]]}, {"site": "F5", "mean": -1.14, "tensor": [[-1.17, 0.08, 0], [0.07, -1.12, 0], [0, 0, -1.13]]}, {"site": "F6", "mean": -1.12, "tensor": [[-1.06, -0.03, 0], [-0.05, -1.19, 0], [0, 0, -1.12]]}, {"site": "F7", "mean": -1.21, "tensor": [[-1.24, 0.06, 0.09], [0.05, -1.26, -0.16], [0.09, -0.15, -1.12]]}], "infrared_active_frequencies_cm-1": [70, 71, 71, 85, 97, 100, 114, 117, 123, 131, 140, 150, 163, 166, 174, 194, 194, 197, 216, 220, 233, 236, 240, 258, 274, 276, 294, 294, 301, 306, 321, 323, 336, 336, 346, 379, 386, 394, 412, 427, 432, 447, 451, 464, 475, 476, 495, 516, 519, 536], "permittivity_that_each_adds": [0.15, 0.26, 1.32, 1.22, 0.99, 0.58, 0.17, 0.44, 0.01, 0.39, 0.2, 0.05, 0.21, 0.4, 0.05, 0.08, 0.06, 0.08, 0.03, 0.11, 0.0, 0.15, 0.0, 0.13, 0.2, 0.16, 0.02, 0.0, 0.03, 0.15, 0.16, 0.01, 0.01, 0.0, 0.01, 0.01, 0.01, 0.07, 0.0, 0.12, 0.01, 0.02, 0.13, 0.05, 0.05, 0.06, 0.03, 0.0, 0.02, 0.07], "other_optical_frequencies_cm-1": [9, 47, 60, 66, 67, 72, 81, 93, 94, 96, 99, 101, 117, 123, 126, 130, 156, 158, 165, 173, 179, 186, 189, 197, 202, 204, 209, 209, 216, 217, 218, 222, 236, 243, 247, 255, 266, 270, 275, 278, 285, 292, 293, 304, 311, 325, 330, 337, 338, 347, 351, 379, 397, 407, 422, 434, 464, 469, 472, 476, 482, 513, 520, 554], "highest_polar_longitudinal_frequency_cm-1": 583}, "ground_state": {"method": "r²SCAN", "program": "dft", "energy_above_hull_meV_per_atom": 1, "magnetic_order": "none"}, "notes_on_the_results": {"notes": ["Of the 8.50 that the ions add to the mean permittivity, 1.32 comes from the vibration at 71 cm⁻¹ (kinetic energy 71% Ba and 27% F), 1.22 from that at 85 cm⁻¹ (48% Ba, 39% F and 12% Mg) and 0.99 from that at 97 cm⁻¹ (63% Ba and 30% F). The lowest vibration that adds 0.1 or more is at 70 cm⁻¹ (71% Ba and 26% F), and adds 0.15. The polar vibrations' mean frequency, weighted by what each adds and taken over inverse squares, is 103 cm⁻¹.", "The lowest optical vibration's kinetic energy is 53% F and 37% Ba, and the highest one's 59% Mg and 40% F.", "The lowest frequency is too near zero to tell whether the crystal would distort, since for such a vibration a real one under 20 cm⁻¹ can't be told from an imaginary one.", "The structure's symmetry forbids piezoelectricity."]}, "run_times": {"this_property": ["r²SCAN DFPT Γ-point phonons, permittivity and Born charges with their ground state (39 atoms, 24 k-points, further k-points of its own for the field's response): 12 min on 4 vCPUs (Intel Xeon Platinum 8488C)."]}}